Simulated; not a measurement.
{"guest": "Sn", "face": "Ru(10-11)", "about": "Sn in place of Ru, from the face inwards. That bears on whether it gathers at the face of a growing film of Ru, or is buried in it. The face was cut from the crystal with a = 2.71, c = 4.28 Å.", "method": "Plane-wave PAW DFT in VASP 6.6.1, with its usual datasets at 450 eV. rev-vdW-DF2 made the structures, from the proposals of the learned potential PET-MAD. RPBE, BEEF-vdW and r²SCAN+rVV10 are single points on those, with all lengths scaled to each one's own lattice. The face is an ideal one, in a small cell with no other defect, and energies are electronic unless they say otherwise. The slab is Ru60, 10.5 Å thick with its lowest 20 atoms held, in a cell of 0.66 nm² by 24.1 Å. Its k-mesh is 3×3 for structures and 4×4 shifted for energies, which are extrapolated from a Gaussian smearing of 0.2 eV, and have a dipole correction. The slab's runs have no spin, and each state was tested for a magnet from one start in rev-vdW-DF2. Against rev-vdW-DF2's, lengths are +0.9% in RPBE, +0.8% in BEEF-vdW, -0.3% in r²SCAN+rVV10. The guest is counted from solid α-Sn, and the atom that it replaces from solid Ru.", "search": "One Ru atom was replaced in each of 4 of its planes. At each site, PET-MAD relaxed 32 starts up to 1.5 Å off the site, and DFT the lowest one or two that stayed within 2.4 Å of it and left the other atoms on theirs. Any structure in which whole planes of the film had slid was set aside, even if lower, since these values are for the unfaulted film. The guest may be lower between the atoms, on top of the face, or where a neighbour has filled the site, none of which is sought here, and nor is any barrier.", "known_errors": ["Our check against measurements, mostly quoted ones, had only lone atoms in pure metals, with no halogen and only two on a lattice site. It added the interstitials' zero-point energies. For the deepest H's energy against the enthalpy of solution in the bulk, in 14 cases (H), rev-vdW-DF2 was off by a mean 0.11 eV (24% of their mean size), and by 21% in the changes between them, which met our mark. The first figure is 42% in RPBE, 52% in BEEF-vdW and 23% in r²SCAN+rVV10. For the face's state against the deepest, beside the enthalpy of segregation, in 15 cases (C, S, Si and H), rev-vdW-DF2 was off by a mean 0.29 eV (23% of their mean size), and by 56% in the changes between them, which missed our mark. The first figure is 25% in RPBE, 25% in BEEF-vdW and 30% in r²SCAN+rVV10. Those on a lattice site were off by 0.70 eV (50%) and 0.75 eV (79%), against measurements that we had marked beforehand as weak.", "In random samples, the differences between a case's states and tops moved by a mean 0.01 eV (1% of their mean size) and at most 0.10 eV, in 174 cases, with two more k-points each way in rev-vdW-DF2. Lone atoms' formation energies then moved by a mean 0.01 eV (1% of their mean size) and at most 0.14 eV, in 171 cases. The Bader charges' grid wasn't tested.", "Our DFT code, a second code with its own datasets, differed on the energies between states and tops by a mean 0.02 eV (1% of their mean size) and at most 0.14 eV, in 122 cases, and in r²SCAN+rVV10 by a mean 0.02 eV (1% of their mean size) and at most 0.15 eV, in 122 cases. It didn't repeat the formation energies.", "On lattice sites, a larger slab moved those differences in rev-vdW-DF2 by a mean 0.11 eV (13% of their mean size) and at most 0.53 eV, in 18 cases, and the formation energies by a mean 0.09 eV (5% of their mean size) and at most 0.59 eV, in 20 cases.", "Between the atoms, a larger slab moved those differences in rev-vdW-DF2 by a mean 0.08 eV (4% of their mean size) and at most 0.37 eV, in 9 cases, and the formation energies by a mean 0.05 eV (4% of their mean size) and at most 0.20 eV, in 9 cases.", "With three times the starts, on the same potential, 1 of 119 states and 1 of 15 tops were new or over 0.05 eV lower."], "sites": [{"site_under_the_outermost_atoms_Å": 0.0, "the_guest_lies": "in the site", "formation_energy_eV": {"rev-vdW-DF2": -1.92, "RPBE": -1.68, "BEEF-vdW": -1.77, "r²SCAN+rVV10": -2.04, "range": "0.36 eV, 19% of their mean size", "signs": "agree"}, "energy_over_that_at_4.4_Å_eV": {"rev-vdW-DF2": -2.7, "RPBE": -2.48, "BEEF-vdW": -2.45, "r²SCAN+rVV10": -2.72, "range": "0.27 eV, 10% of their mean size", "signs": "agree"}, "in_rev-vdW-DF2": {"move_off_the_site_Å": 0.51, "height_over_the_clean_face's_outermost_atoms_Å": 0.49, "nearest_neighbours_Å": {"Ru": [2.73, 2.8, 2.8, 2.82, 2.82, 3.01, 3.01, 3.06]}, "bader_charge_e": 0.35, "largest_move_of_a_film_atom_Å": 0.09, "it_and_its_neighbours_Å": "Sn 0.00 0.00 0.49; Ru 1.53 2.13 -0.27; Ru -2.30 1.52 0.02; Ru 2.18 -1.70 0.02; Ru -0.26 -2.69 -0.30; Ru -2.47 -1.10 -0.30; Ru -0.51 1.62 -1.98; Ru 1.70 0.03 -1.98; Ru -0.73 -1.01 -2.30"}}, {"site_under_the_outermost_atoms_Å": 0.3, "the_guest_lies": "in the site", "formation_energy_eV": {"rev-vdW-DF2": -1.53, "RPBE": -1.32, "BEEF-vdW": -1.41, "r²SCAN+rVV10": -1.64, "range": "0.32 eV, 22% of their mean size", "signs": "agree"}, "energy_over_that_at_4.4_Å_eV": {"rev-vdW-DF2": -2.31, "RPBE": -2.12, "BEEF-vdW": -2.09, "r²SCAN+rVV10": -2.32, "range": "0.23 eV, 10% of their mean size", "signs": "agree"}, "in_rev-vdW-DF2": {"move_off_the_site_Å": 0.65, "height_over_the_clean_face's_outermost_atoms_Å": 0.35, "nearest_neighbours_Å": {"Ru": [2.67, 2.75, 2.75, 2.81, 2.81, 3.03, 3.03, 3.22, 3.22]}, "bader_charge_e": 0.39, "largest_move_of_a_film_atom_Å": 0.1, "it_and_its_neighbours_Å": "Sn 0.00 0.00 0.35; Ru -1.54 -2.14 0.00; Ru 0.34 2.71 0.01; Ru 2.47 1.18 0.01; Ru 2.31 -1.48 -0.28; Ru -2.13 1.72 -0.28; Ru 0.26 -1.94 -1.97; Ru -1.92 -0.37 -1.97; Ru 1.81 0.22 -2.30; Ru -0.37 1.78 -2.31"}}, {"site_under_the_outermost_atoms_Å": 2.3, "the_guest_lies": "in the site", "formation_energy_eV": {"rev-vdW-DF2": 1.02, "RPBE": 1.04, "BEEF-vdW": 0.9, "r²SCAN+rVV10": 0.93, "range": "0.14 eV, 14% of their mean size", "signs": "agree"}, "energy_over_that_at_4.4_Å_eV": {"rev-vdW-DF2": 0.24, "RPBE": 0.24, "BEEF-vdW": 0.21, "r²SCAN+rVV10": 0.25, "range": "0.04 eV, 17% of their mean size", "signs": "agree"}, "in_rev-vdW-DF2": {"move_off_the_site_Å": 0.0, "height_over_the_clean_face's_outermost_atoms_Å": -2.27, "nearest_neighbours_Å": {"Ru": [2.71, 2.71, 2.72, 2.72, 2.72, 2.72, 2.73, 2.73, 2.76, 2.76, 2.79, 2.79]}, "bader_charge_e": 0.69, "largest_move_of_a_film_atom_Å": 0.17, "it_and_its_neighbours_Å": "Sn 0.00 0.00 -2.27; Ru 0.71 0.99 0.15; Ru -1.57 -2.18 -1.92; Ru 0.24 2.69 -1.91; Ru -1.75 -0.05 -0.19; Ru 0.51 -1.68 -0.19; Ru 2.47 1.08 -1.91; Ru -2.01 -0.43 -4.06; Ru 0.23 -2.04 -4.06; Ru 2.25 -1.60 -2.25; Ru -2.23 1.63 -2.25; Ru 1.80 0.14 -4.40; Ru -0.44 1.75 -4.40"}}, {"site_under_the_outermost_atoms_Å": 4.4, "the_guest_lies": "in the site", "formation_energy_eV": {"rev-vdW-DF2": 0.78, "RPBE": 0.8, "BEEF-vdW": 0.68, "r²SCAN+rVV10": 0.68, "range": "0.12 eV, 16% of their mean size", "signs": "agree"}, "in_rev-vdW-DF2": {"move_off_the_site_Å": 0.04, "height_over_the_clean_face's_outermost_atoms_Å": -4.33, "nearest_neighbours_Å": {"Ru": [2.71, 2.71, 2.71, 2.73, 2.73, 2.75, 2.77, 2.77, 2.78, 2.78, 2.8, 2.8]}, "bader_charge_e": 0.6, "largest_move_of_a_film_atom_Å": 0.14, "it_and_its_neighbours_Å": "Sn 0.00 0.00 -4.33; Ru 0.22 2.68 -3.98; Ru 2.47 1.06 -3.98; Ru -1.57 -2.18 -4.00; Ru -2.03 -0.45 -6.10; Ru 0.21 -2.07 -6.10; Ru 0.68 0.94 -1.84; Ru 2.24 -1.62 -4.34; Ru -2.25 1.61 -4.34; Ru -0.45 1.73 -6.46; Ru 1.78 0.12 -6.46; Ru 0.44 -1.75 -2.19; Ru -1.80 -0.13 -2.19"}}], "run_times": ["rev-vdW-DF2 single points on a crystal at several volumes in VASP, 2 runs (2 atoms): 370 to 444 s each on 16 vCPUs (AMD EPYC).", "RPBE single points on a crystal at several volumes in VASP, 2 runs (2 atoms): 39 to 45 s each on 16 vCPUs (AMD EPYC, Intel Xeon).", "BEEF-vdW single points on a crystal at several volumes in VASP, 2 runs (2 atoms): 384 to 406 s each on 16 vCPUs (AMD EPYC, Intel Xeon).", "r²SCAN+rVV10 single points on a crystal at several volumes in VASP, 2 runs (2 atoms): 132 to 303 s each on 16 vCPUs (AMD EPYC).", "a search with the learned potential PET-MAD, 5 runs (60 atoms): 32 to 70 s each on 16 vCPUs (AMD EPYC, Intel Xeon).", "rev-vdW-DF2 relaxation of a slab in VASP, with the learned potential PET-MAD choosing the steps, 6 runs (60 atoms): 999 to 1,773 s each on 16 vCPUs (AMD EPYC, Intel Xeon).", "rev-vdW-DF2 single point on a slab in VASP, with Bader's charges by critic2, 5 runs (60 atoms): 1,055 to 1,557 s each on 16 vCPUs (AMD EPYC, Intel Xeon).", "RPBE, BEEF-vdW and r²SCAN+rVV10 single points on a slab in VASP, 5 runs (60 atoms): 3,098 to 7,371 s each on 16 vCPUs (AMD EPYC, Intel Xeon).", "rev-vdW-DF2 test for spin in VASP, 5 runs (60 atoms): 2,128 to 10,357 s each on 16 vCPUs (AMD EPYC, Intel Xeon)."]}